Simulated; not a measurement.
{"property": "hyperfine couplings of a paramagnetic defect, as ESR and ENDOR would see them", "host": "β-Ga₂O₃", "formula": "Ga2O3", "defect": "a vacancy of Ga next to a vacancy of O", "symbol": "v_Ga–v_O", "charge": 0, "spin_S": "1/2", "lies_on": "site 1 of Ga's 2 kinds (4 O at a mean 1.84 Å in the crystal) and site 1 of O's 3 kinds (3 Ga at a mean 1.91 Å in the crystal)", "method": "Every coupling is calculated by DFT, and not measured, in the plane-wave PAW program VASP 6.6.1 (a patched build), with the tensors as in Szász, Hornos, Marsman and Gali (Phys. Rev. B 88, 075202). Each is under its method's name: the screened hybrid HSE06; DD-PBE0, an unscreened hybrid with a share of 1/ε∞ = 0.265 of exact exchange (with ε∞ from r²SCAN in our DFT code); the meta-GGA r²SCAN; or the GGA PBEsol. With less exact exchange a trapped carrier tends to spread further. The cell has 170 sites, on r²SCAN's lattice from our DFT code, with the Γ point alone, a cutoff of 405 eV and the PAW files Ga_d_GW and O. The starting structure and the spin came from an earlier search over sites, shapes and spins, in r²SCAN and HSE06 in our DFT code. HSE06 relaxed it at that spin, aiming at forces under 0.05 eV/Å. Each method was then made self-consistent at that one structure and spin, from HSE06's orbitals. The contact term includes VASP's perturbative term for the core's polarisation at O, which VASP finds with a GGA's potential in every method. It leaves out the frozen core's polarisation at Ga. The calculation is scalar-relativistic, with no spin–orbit coupling, and so has no g shift and no orbital term. It has no vibrations either. Nuclear spins, moments and abundances are from EasySpin's table, after Stone (IAEA INDC(NDS)-0658 and 0650).", "lab_check": "For nuclei other than transition-metal guests' own, the method passed its check against 73 measured couplings of 45 centres: HSE06's median error in a coupling's size was 7%, with 65 within 30%. DD-PBE0's was 7%, r²SCAN's 10% and PBEsol's 19%. HSE06's median error in 16 measured quadrupole couplings' sizes was 8%, and 58 of 71 centres had the point group of their source's model. Signs weren't checked, and many of the measured values were read from abstracts or from others' tables. Another 8 measured centres have no finished calculation.", "known_error": "In tests in HSE06 on a few centres, the largest coupling of the atom with the most spin changed by up to 7% in a cell twice as large (5 centres, in SiC, AlN, Si₃N₄ and HfO₂), by up to 3% with a higher cutoff and finer grids (9 centres), and by under 1% when relaxed further (10). In the first two of those tests, weaker couplings changed by up to 11% and 6%. All of those were at the Γ point. For five more centres in smaller cells of InGaZnO₄, In₂O₃ and ZnO, three of them at a mean-value point, the higher cutoff and finer grids changed none by over 4%. In narrower gaps the spin reaches further, and the errors are larger: for Se⁺ in Si, in PBEsol, 512 sites on a mesh changed the nearest Si's coupling by about 20%, and a weaker one by over a factor of two. Each PAW file was tested on a few small radicals or free ions, against all-electron X2C in PySCF in the same functional, with the coupling's operator by our own code. Each isotope below has VASP's error in a for the worst test with s-like spin, and for the worst with pure p or d spin, whose a comes from polarisation alone, where there was such a test. Those errors are percentages of the all-electron HSE06 value, and a positive one lies on the side away from zero. With p or d spin, much of r²SCAN's and PBEsol's difference from HSE06 in a is this error in the core's treatment, so b and the atoms' spins compare the functionals more fairly. The field gradients weren't tested in that way. Quadrupole couplings of B, Zn, Ga, Ge and In may be somewhat off. Searching 61 defects again, with three times the random moves, found a lower state at 7 of their 183 stable charges (4%).", "definitions": "Couplings are for H = S·A·I, with the state's whole spin S, and include the sign of the isotope's magnetic moment. The isotropic part a is the contact term. The axial part b is half of the dipolar principal value of largest size, so an axial tensor has a + 2b along its axis and a − b across it. At g = 2, 28.0 MHz splits a line by 1 mT. Vzz is the electric field gradient's principal value of largest size, and η is |Vxx − Vyy|/|Vzz|. In the methods other than HSE06, b and Vzz are from the principal values whose axes lie nearest to HSE06's. An atom's spin is the net spin, in electrons, of all the space that is nearer to it than to any other atom, so a vacancy's is shared among its neighbours. The parts by angular momentum are those within its PAW sphere, which misses much of a diffuse orbital and can take in some of a neighbour's. Places are in Å from the defect's middle. They and the axes are in the Cartesian frame of the primitive cell below. A small v is a vacancy.", "structure_in_HSE06": {"in_words": "One Ga lies between the sites, with 6 O at 1.96 to 2.03 Å. A 4-fold site of Ga is empty, 1.82 Å from the Ga. A 3-fold site of O is empty, 3.64 Å from the Ga. A 4-fold site of Ga is empty, 1.79 Å from the Ga. A host's atom between the sites, with an empty site beside it, has sometimes just swung aside, with its bonds whole.", "atoms_as_element_x_y_z_spin": ["Ga -0.30 0.00 -0.87 0.00", "O -0.63 1.41 0.47 0.00", "O -0.64 -1.42 0.46 0.00", "O 0.05 -1.43 -2.18 0.01", "O 0.06 1.42 -2.17 0.01", "O -1.50 0.03 -4.33 0.93", "O 1.72 -0.01 -0.66 0.00", "O -2.31 0.00 -1.05 0.00", "Ga 0.45 -1.71 3.93 0.00", "Ga 0.44 1.70 3.95 0.00", "O 0.32 0.01 5.03 0.00"]}, "spin_on_all_atoms_by_element": {"HSE06": {"Ga": -0.01, "O": 1.01}, "DD-PBE0": {"Ga": -0.01, "O": 1.01}, "r²SCAN": {"Ga": -0.02, "O": 1.02}, "PBEsol": {"Ga": -0.01, "O": 1.01}}, "isotopes": {"⁶⁹Ga": {"I": "3/2", "γ/2π_MHz/T": 10.248, "Q_barn": 0.171, "natural_abundance_percent": 60.108, "tests_on_radicals": {"with s-like spin": {"all_electron_a_in_HSE06_MHz": 1783, "VASP's_error_percent": {"HSE06": -1, "r²SCAN": -3, "PBEsol": 0}}, "with pure p spin": {"all_electron_a_in_HSE06_MHz": -310, "VASP's_error_percent": {"HSE06": 22, "r²SCAN": 31, "PBEsol": 5}}, "VASP's_error_in_b_in_HSE06_percent": -2}}, "¹⁷O": {"I": "5/2", "γ/2π_MHz/T": -5.774, "Q_barn": -0.0256, "natural_abundance_percent": 0.038, "tests_on_radicals": {"with s-like spin": {"all_electron_a_in_HSE06_MHz": -275, "VASP's_error_percent": {"HSE06": 3, "r²SCAN": 15, "PBEsol": 6}}, "with pure p spin": {"all_electron_a_in_HSE06_MHz": -58.8, "VASP's_error_percent": {"HSE06": 5, "r²SCAN": 69, "PBEsol": 19}}, "VASP's_error_in_b_in_HSE06_percent": 2}}}, "about_the_shells": "No symmetry was imposed on the runs. The approximate point group has those of the crystal's operations that keep the nearby atoms within 0.07 Å (0.2 Å in a flexible network, if its bonds match), and the main spins and their couplings within 15%, in HSE06 or on a mesh if one was run. Spins and tensors are averaged over it, since the supercell and its k-point often have less symmetry than the defect. Where they split like nuclei by more than that, the group found is too low. A shell is the nuclei of one element that lie about as far from the defect's middle and whose principal values match within about 5% of the largest, by symmetry or by chance. Its values are their mean, and its place, neighbours and axis are those of one of them. Only the defect's own atoms, those with the most spin and the most strongly coupled are given, and none that lies nearly as close to the defect's image in the next cell. The values are for one frozen structure, whose spin can be gathered on fewer atoms than ESR finds. A real centre that hops or tunnels between like distortions shows their average, and one on another of the host's sites may differ.", "approximate_point_group": "Cs", "shells": [{"nucleus": "⁶⁹Ga", "count": 1, "role": "the defect's own", "place_Å": "-0.30 0.00 -0.87", "from_the_nearest_atom_with_the_most_spin_Å": 3.67, "neighbours": "6 O at 1.96 to 2.03 Å", "spin_on_each_atom": {"HSE06": 0.0, "DD-PBE0": 0.0, "r²SCAN": -0.001, "PBEsol": -0.001}, "isotropic_a_MHz": {"HSE06": -2.14, "DD-PBE0": -2.0, "r²SCAN": -5.39, "PBEsol": -14.1}, "axial_b_MHz": {"HSE06": 0.39, "DD-PBE0": 0.39, "r²SCAN": 0.39, "PBEsol": 0.35}, "principal_values_in_HSE06_MHz": [-2.56, -2.5, -1.36], "axis_of_b_in_HSE06": "0.31 0.00 0.95", "quadrupole_coupling_eQVzz/h_MHz": {"HSE06": 18.7, "DD-PBE0": 18.8, "r²SCAN": 18.1, "PBEsol": 18.0}, "η_in_HSE06": 0.47}, {"nucleus": "¹⁷O", "count": 1, "role": "the one with the most spin in HSE06", "place_Å": "-1.50 0.03 -4.33", "neighbours": "2 Ga at 1.96 to 1.98 Å", "spin_on_each_atom": {"HSE06": 0.933, "DD-PBE0": 0.937, "r²SCAN": 0.886, "PBEsol": 0.743}, "spin_in_its_sphere_in_HSE06": {"s": 0.013, "p": 0.735}, "isotropic_a_MHz": {"HSE06": -48.0, "DD-PBE0": -49.4, "r²SCAN": -103, "PBEsol": -27.1}, "core's_part_of_a_in_HSE06_MHz": 116, "axial_b_MHz": {"HSE06": -136, "DD-PBE0": -136, "r²SCAN": -130, "PBEsol": -107}, "principal_values_in_HSE06_MHz": [-319, 88.8, 86.4], "axis_of_b_in_HSE06": "0.83 0.00 0.56", "quadrupole_coupling_eQVzz/h_MHz": {"HSE06": -14.6, "DD-PBE0": -14.7, "r²SCAN": -13.7, "PBEsol": -10.3}, "η_in_HSE06": 0.31}, {"nucleus": "⁶⁹Ga", "count": 2, "place_Å": "-1.08 1.58 -5.47", "from_the_nearest_atom_with_the_most_spin_Å": 1.98, "neighbours": "6 O at 1.91 to 2.14 Å", "spin_on_each_atom": {"HSE06": -0.007, "DD-PBE0": -0.006, "r²SCAN": -0.007, "PBEsol": -0.006}, "spin_in_its_sphere_in_HSE06": {"s": -0.005, "p": -0.008, "d": 0.001}, "isotropic_a_MHz": {"HSE06": -85.3, "DD-PBE0": -84.7, "r²SCAN": -89.7, "PBEsol": -90.7}, "axial_b_MHz": {"HSE06": -0.8, "DD-PBE0": -0.82, "r²SCAN": -0.91, "PBEsol": -0.53}, "principal_values_in_HSE06_MHz": [-86.9, -85.0, -84.0], "axis_of_b_in_HSE06": "-0.08 0.79 -0.60", "quadrupole_coupling_eQVzz/h_MHz": {"HSE06": 14.3, "DD-PBE0": 14.4, "r²SCAN": 13.5, "PBEsol": 12.9}, "η_in_HSE06": 0.05}, {"nucleus": "¹⁷O", "count": 2, "place_Å": "-3.00 -1.45 -6.05", "from_the_nearest_atom_with_the_most_spin_Å": 2.71, "neighbours": "4 Ga at 1.89 to 2.14 Å", "spin_on_each_atom": {"HSE06": 0.021, "DD-PBE0": 0.021, "r²SCAN": 0.027, "PBEsol": 0.033}, "spin_in_its_sphere_in_HSE06": {"s": 0.001, "p": 0.019}, "isotropic_a_MHz": {"HSE06": -5.27, "DD-PBE0": -5.41, "r²SCAN": -6.03, "PBEsol": -3.11}, "core's_part_of_a_in_HSE06_MHz": 3.17, "axial_b_MHz": {"HSE06": -4.2, "DD-PBE0": -4.1, "r²SCAN": -5.1, "PBEsol": -5.71}, "principal_values_in_HSE06_MHz": [-13.7, -1.12, -1.02], "axis_of_b_in_HSE06": "0.52 0.52 0.68", "quadrupole_coupling_eQVzz/h_MHz": {"HSE06": -2.15, "DD-PBE0": -2.14, "r²SCAN": -2.03, "PBEsol": -2.07}, "η_in_HSE06": 0.56}, {"nucleus": "⁶⁹Ga", "count": 1, "place_Å": "0.41 0.00 -8.17", "from_the_nearest_atom_with_the_most_spin_Å": 4.29, "neighbours": "4 O at 1.82 to 1.87 Å", "spin_on_each_atom": {"HSE06": 0.0, "DD-PBE0": 0.0, "r²SCAN": 0.0, "PBEsol": 0.0}, "isotropic_a_MHz": {"HSE06": -3.93, "DD-PBE0": -3.74, "r²SCAN": -5.66, "PBEsol": -7.39}, "axial_b_MHz": {"HSE06": 0.39, "DD-PBE0": 0.38, "r²SCAN": 0.45, "PBEsol": 0.48}, "principal_values_in_HSE06_MHz": [-4.33, -4.3, -3.15], "axis_of_b_in_HSE06": "-0.54 0.00 0.84", "quadrupole_coupling_eQVzz/h_MHz": {"HSE06": 16.1, "DD-PBE0": 16.2, "r²SCAN": 15.6, "PBEsol": 15.3}, "η_in_HSE06": 0.63}, {"nucleus": "⁶⁹Ga", "count": 2, "place_Å": "-4.38 -1.49 -4.77", "from_the_nearest_atom_with_the_most_spin_Å": 3.29, "neighbours": "4 O at 1.81 to 1.89 Å", "spin_on_each_atom": {"HSE06": -0.001, "DD-PBE0": -0.001, "r²SCAN": -0.001, "PBEsol": -0.001}, "isotropic_a_MHz": {"HSE06": -2.45, "DD-PBE0": -2.41, "r²SCAN": -2.75, "PBEsol": -3.59}, "axial_b_MHz": {"HSE06": 0.43, "DD-PBE0": 0.43, "r²SCAN": 0.42, "PBEsol": 0.38}, "principal_values_in_HSE06_MHz": [-2.98, -2.77, -1.59], "axis_of_b_in_HSE06": "0.84 0.49 0.22", "quadrupole_coupling_eQVzz/h_MHz": {"HSE06": 18.0, "DD-PBE0": 18.1, "r²SCAN": 17.4, "PBEsol": 17.3}, "η_in_HSE06": 0.5}], "agreement_between_methods": {"about": "Each is against HSE06. The overlap is 1 − Σ|s − s′|/Σ(|s| + |s′|) over all atoms, and is 1 where their spins are the same. The counts and the mean are over the shells above that have a principal value of 5 MHz or more in HSE06, and the mean is of the changes' sizes, in the principal value whose axis lies nearest to that of HSE06's largest. DD-PBE0 has nearly HSE06's share of exact exchange in this host, so their agreement is little test.", "DD-PBE0": {"overlap_of_the_atoms'_spins": 1.0, "shells_with_the_same_sign_of_a": "3 of 3", "same_strongest_shell": true, "mean_change_in_the_largest_principal_value_percent": 1}, "r²SCAN": {"overlap_of_the_atoms'_spins": 0.95, "shells_with_the_same_sign_of_a": "3 of 3", "same_strongest_shell": true, "mean_change_in_the_largest_principal_value_percent": 13}, "PBEsol": {"overlap_of_the_atoms'_spins": 0.81, "shells_with_the_same_sign_of_a": "3 of 3", "same_strongest_shell": true, "mean_change_in_the_largest_principal_value_percent": 12}}, "host_crystal": {"space_group": "C2/m", "primitive_cell_Å": ["0.0000 3.0398 0.0000", "-1.3888 0.0000 5.6410", "6.1283 -1.5199 0.0022"], "supercell_matrix": [[-2, -2, -1], [-4, 1, 0], [1, -1, -2]], "nearest_image_Å": 12.6}, "run_times": ["a rough start in PBEsol or PBEsol+U, an HSE06 relaxation, and the couplings in HSE06 and then in the three other methods, in VASP (168 atoms): 4,287 s on 32 vCPUs (Intel Xeon)."]}